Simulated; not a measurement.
{"formula": "HfRhPdGa", "space_group": "F-43m", "property": "relaxed structure and formation energy", "method": {"name": "r²SCAN", "program": "dft", "known_error": "On alloys and other crystals with few anions or none in our tests, it missed measured formation enthalpies by 0.05 eV per atom and volumes by 1.5% on average. Its competing phases and elements may have used any of our builds. Put on one zero, their energies agreed within 0.13 meV per atom in nine of ten, but about one magnetic run in fifty ended in another state."}, "notes": ["A learned potential took the relaxation's first steps, and DFT finished it. No distortion of lower symmetry was looked for, except any that an order of spins or orbitals brings, so the crystal may be unstable against one.", "The values with spin–orbit coupling rest on a further run, with no atom moved. All the others leave it out.", "The hull is built from a list of measured and predicted phases of these elements, in the same method. Most of those were relaxed by a learned potential and then loosely by DFT, which in a few left the potential's cell as it was.", "In our tests the cohesive energies of 22 transition metals missed by 0.4 eV per atom on average, and a compound carries its elements' errors in proportion.", "The states at the Fermi level are averaged over about 0.1 eV.", "Our list of phases has no other structure of this formula, so none was compared."], "values": {"formation_energy_eV_per_atom": -0.809, "energy_above_hull_meV_per_atom": 74, "cohesive_energy_eV_per_atom": 5.49, "band_gap_eV": 0.0, "states_at_fermi_level_per_eV_per_atom": 0.59, "unenhanced_sommerfeld_coefficient_mJ_per_K2_per_mol_of_atoms": 1.38, "density_g_per_cm3": 12.03, "volume_Å3_per_atom": 15.79, "magnetic_order": "none", "formation_energy_with_spin_orbit_eV_per_atom": -0.811, "band_gap_with_spin_orbit_eV": 0.0, "states_at_fermi_level_with_spin_orbit_per_eV_per_atom": 0.58, "dimensions_of_bonding": 3, "is_polar": false, "nearest_neighbours_Å": {"Hf–Pd": 2.74, "Hf–Rh": 2.74, "Rh–Ga": 2.74}, "neighbours": {"Hf": "4 Rh at 2.74 Å, 4 Pd at 2.74 Å and 6 Ga at 3.16 Å", "Rh": "4 Ga at 2.74 Å, 4 Hf at 2.74 Å and 6 Pd at 3.16 Å", "Pd": "4 Hf at 2.74 Å, 4 Ga at 2.74 Å and 6 Rh at 3.16 Å", "Ga": "4 Rh at 2.74 Å, 4 Pd at 2.74 Å and 6 Hf at 3.16 Å"}, "lowest_mixture_of_other_formulas": [{"formula": "Rh2HfGa", "space_group": "I4/mmm", "share_of_atoms": 0.438, "formation_energy_eV_per_atom": -0.979, "structure_is_from": "OQMD"}, {"formula": "Hf3RhPd2Ga3", "space_group": "P-6", "share_of_atoms": 0.281, "formation_energy_eV_per_atom": -0.812, "structure_is_by_analogy": true}, {"formula": "HfPd3", "space_group": "P6_3/mmc", "share_of_atoms": 0.188, "formation_energy_eV_per_atom": -0.881, "structure_is_from": "the Materials Project"}, {"formula": "PdGa", "space_group": "P2_13", "share_of_atoms": 0.094, "formation_energy_eV_per_atom": -0.656, "structure_is_from": "the Materials Project"}], "energy_above_that_mixture_meV_per_atom": 74}, "structure": {"cell": {"a": 6.321}, "sites": [["Hf", "4a", 0, 0, 0], ["Rh", "4c", 0.25, 0.25, 0.25], ["Pd", "4d", 0.75, 0.75, 0.75], ["Ga", "4b", 0.5, 0.5, 0.5]], "relaxed_in": "r²SCAN", "before_relaxation": {"source": "a calculated one from the Alexandria database", "space_group": "F-43m", "cell": {"a": 6.367}, "sites": [["Hf", "4a", 0, 0, 0], ["Rh", "4c", 0.25, 0.25, 0.25], ["Pd", "4d", 0.75, 0.75, 0.75], ["Ga", "4b", 0.5, 0.5, 0.5]]}}, "notes_on_the_results": {"notes": ["The formation energy is relative to hcp Hf, fcc Rh, fcc Pd (ferromagnetic in r²SCAN, unlike the real metal; the moments lower that metal by about 10 meV per Pd atom) and α-Ga.", "No lower state came from starting with parallel or opposed spins."]}, "run_times": {"relaxation_and_ground_state": ["The learned potential PET-MAD, first guess at the structure, which DFT may not use (4 atoms): 8 s on 4 vCPUs (Intel Xeon).", "r²SCAN single point, 7 runs: from 6 s (4 atoms, 8×8×8 k-mesh, light settings) to 28 s (8 atoms, 256 k-points, spin-polarised, light settings) on 4 vCPUs, summing to 84 s.", "r²SCAN relaxation, 2 runs (4 atoms, 4 steps): 8 s (9×9×9 k-mesh) and 21 s (15×15×15 k-mesh) on 4 vCPUs.", "r²SCAN single point with band energies (4 atoms, 9×9×9 k-mesh, bands at 132 k-points): 25 s on 4 vCPUs (AMD EPYC).", "r²SCAN single point with density of states (4 atoms, 13×13×13 k-mesh): 23 s on 4 vCPUs (Intel Xeon).", "r²SCAN+SOC single point with density of states (4 atoms, 13×13×13 k-mesh): 15 s on 16 vCPUs (Intel Xeon).", "Together these used 15 vCPU-minutes."]}}